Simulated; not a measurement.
{"material": "amorphous Si₀.₇Y₀.₃O₁.₃₅N₀.₃₄ on GaN", "family": "amorphous insulators on GaN and silicon carbide", "design": {"channel": "GaN", "host": "Si", "guest": "Y", "share": 0.3, "nitrogen": 0.2}, "what": "one periodic stack of amorphous Si₀.₇Y₀.₃O₁.₃₅N₀.₃₄ and GaN(0001), with two interfaces", "formula": "Ga120Y13H18N137O65Si31", "method": "Quenched from the melt with the learned potential PET-MAD, and partly relaxed in r²SCAN with the channel's inner planes held. The barriers use this stack's line-up, HSE06 edges for the channel, and dielectric-dependent PBE0 edges for the vibrating glass. The channel is two mirrored halves, whose backs are capped with hydrogen and face each other across a gap.", "check_against_measurements": {"summary": "Barriers for holes were compared with 18 photoemission values from three groups, mostly of simple oxides on GaN. A change of insulator within one group's values was 0.63 eV off, against 1.03 eV for predicting no change, but among the metal oxides alone it was hardly better than predicting no change. Barriers for electrons failed the same check (1.6 eV off, no better than no change), and oxynitrides, the interface's own dipole and the other properties are unchecked.", "properties": {"barrier for holes": {"bar": "missed, with an error in a change of 0.63 eV, where 0.5 was allowed and predicting no change gives 1.03", "least_change_taken_as_resolved": "0.65 eV"}}, "failed": {"barrier for electrons": "an error in a change of 1.63 eV, against a bar of 0.50 and 1.60 for predicting no change"}}, "known_limit": "Against 12 measured cases on GaN and SiC, ten of this method's conduction edges were within about 0.8 eV, as often high as low. MgO's was about 3 eV too low, and that of an oxide of Al and Ti 1.5 eV too high. So a change in the barrier for electrons between insulators was no better than predicting none.", "caveats": ["By our own rule, a cell is partly crystallised if its cations' strongest Bragg peak is over half a perfect crystal's. Glassy ones have 0.15 to 0.4 of it, and some lie between.", "The hybrid's gaps of these glasses can miss those of real films by about 2 eV either way. Silica's is 9.9 eV against a measured 8.9 (Afanas'ev and Stesmans, 2000), and MgO's barriers on GaN are 2.3 eV for holes and 0.1 for electrons, against a measured 1.2 and 2.8 (Supardan and colleagues, 2019)."], "against_photoemission": "This very pair wasn't compared. In the check's SiO₂ on GaN, the barrier for holes is within 0.1 eV of the median of 2 series of measurements (whose values span 1.2 eV). Nitrogen moves the valence edge, and this design may miss by another amount.", "quench_ps": 13.8, "partly_crystallised": false, "strongest_bragg_peak_of_the_cations": 0.197, "barriers_ev": {"electrons": 3.195, "holes": -0.125}, "r2scan_gap_at_one_k_point_ev": 1.177, "largest_force_left_ev_angstrom": 0.084, "structure_from_learned_potential": {"lattice_angstrom": [[9.567, 5.524, 0.0], [-9.567, 5.524, 0.0], [0.0, 0.0, 46.814]], "sites_fractional": [["Ga", 0.9958, 0.5026, 0.5985], ["Ga", 0.1626, 0.8361, 0.5967], ["Ga", 0.9993, 0.0053, 0.5951], ["Ga", 0.1623, 0.331, 0.6006], ["Ga", 0.3236, 0.6688, 0.6034], ["Ga", 0.3317, 0.1696, 0.6018], ["Ga", 0.4991, 0.5053, 0.5998], ["Ga", 0.6621, 0.8396, 0.5963], ["Ga", 0.4919, 0.9994, 0.5998], ["Ga", 0.667, 0.3342, 0.6016], ["Ga", 0.8261, 0.6699, 0.5942], ["Ga", 0.8345, 0.167, 0.596], ["N", 0.1614, 0.6667, 0.5851], ["N", 0.3293, 0.0033, 0.5852], ["N", 0.1693, 0.1732, 0.5848], ["N", 0.3284, 0.5014, 0.5885], ["N", 0.4893, 0.8309, 0.586], ["N", 0.5026, 0.3385, 0.5877], ["N", 0.6592, 0.669, 0.5838], ["N", 0.8302, 0.0006, 0.5828], ["N", 0.6649, 0.1676, 0.5864], ["N", 0.8295, 0.5018, 0.586], ["N", 0.9955, 0.8351, 0.5833], ["N", 0.0006, 0.3388, 0.586], ["Ga", 0.1669, 0.6666, 0.5437], ["Ga", 0.3333, 0.0013, 0.5438], ["Ga", 0.1686, 0.1686, 0.5435], ["Ga", 0.3325, 0.5007, 0.5451], ["Ga", 0.4971, 0.8326, 0.5442], ["Ga", 0.5004, 0.3339, 0.5449], ["Ga", 0.6647, 0.6666, 0.5426], ["Ga", 0.8328, 0.9996, 0.5421], ["Ga", 0.6655, 0.1666, 0.5441], ["Ga", 0.8326, 0.499, 0.5436], ["Ga", 0.0003, 0.8339, 0.5423], ["Ga", 0.0012, 0.3345, 0.5436], ["N", 0.0, 0.5, 0.5302], ["N", 0.1667, 0.8333, 0.5302], ["N", 0.0, 0.0, 0.5302], ["N", 0.1667, 0.3333, 0.5302], ["N", 0.3333, 0.6667, 0.5302], ["N", 0.3333, 0.1667, 0.5302], ["N", 0.5, 0.5, 0.5302], ["N", 0.6667, 0.8333, 0.5302], ["N", 0.5, 0.0, 0.5302], ["N", 0.6667, 0.3333, 0.5302], ["N", 0.8333, 0.6667, 0.5302], ["N", 0.8333, 0.1667, 0.5302], ["Ga", 0.0, 0.5, 0.4884], ["Ga", 0.1667, 0.8333, 0.4884], ["Ga", 0.0, 0.0, 0.4884], ["Ga", 0.1667, 0.3333, 0.4884], ["Ga", 0.3333, 0.6667, 0.4884], ["Ga", 0.3333, 0.1667, 0.4884], ["Ga", 0.5, 0.5, 0.4884], ["Ga", 0.6667, 0.8333, 0.4884], ["Ga", 0.5, 0.0, 0.4884], ["Ga", 0.6667, 0.3333, 0.4884], ["Ga", 0.8333, 0.6667, 0.4884], ["Ga", 0.8333, 0.1667, 0.4884], ["N", 0.1667, 0.6667, 0.4747], ["N", 0.3333, 1.0, 0.4747], ["N", 0.1667, 0.1667, 0.4747], ["N", 0.3333, 0.5, 0.4747], ["N", 0.5, 0.8333, 0.4747], ["N", 0.5, 0.3333, 0.4747], ["N", 0.6667, 0.6667, 0.4747], ["N", 0.8333, 1.0, 0.4747], ["N", 0.6667, 0.1667, 0.4747], ["N", 0.8333, 0.5, 0.4747], ["N", 0.0, 0.8333, 0.4747], ["N", 1.0, 0.3333, 0.4747], ["Ga", 0.1667, 0.6667, 0.4329], ["Ga", 0.3333, 1.0, 0.4329], ["Ga", 0.1667, 0.1667, 0.4329], ["Ga", 0.3333, 0.5, 0.4329], ["Ga", 0.5, 0.8333, 0.4329], ["Ga", 0.5, 0.3333, 0.4329], ["Ga", 0.6667, 0.6667, 0.4329], ["Ga", 0.8333, 1.0, 0.4329], ["Ga", 0.6667, 0.1667, 0.4329], ["Ga", 0.8333, 0.5, 0.4329], ["Ga", 0.0, 0.8333, 0.4329], ["Ga", 1.0, 0.3333, 0.4329], ["N", 0.0, 0.5, 0.4192], ["N", 0.1667, 0.8333, 0.4192], ["N", 0.0, 0.0, 0.4192], ["N", 0.1667, 0.3333, 0.4192], ["N", 0.3333, 0.6667, 0.4192], ["N", 0.3333, 0.1667, 0.4192], ["N", 0.5, 0.5, 0.4192], ["N", 0.6667, 0.8333, 0.4192], ["N", 0.5, 0.0, 0.4192], ["N", 0.6667, 0.3333, 0.4192], ["N", 0.8333, 0.6667, 0.4192], ["N", 0.8333, 0.1667, 0.4192], ["Ga", 0.0, 0.5, 0.3774], ["Ga", 0.1667, 0.8333, 0.3774], ["Ga", 0.0, 0.0, 0.3774], ["Ga", 0.1667, 0.3333, 0.3774], ["Ga", 0.3333, 0.6667, 0.3774], ["Ga", 0.3333, 0.1667, 0.3774], ["Ga", 0.5, 0.5, 0.3774], ["Ga", 0.6667, 0.8333, 0.3774], ["Ga", 0.5, 0.0, 0.3774], ["Ga", 0.6667, 0.3333, 0.3774], ["Ga", 0.8333, 0.6667, 0.3774], ["Ga", 0.8333, 0.1667, 0.3774], ["N", 0.1667, 0.6667, 0.3638], ["N", 0.3333, 1.0, 0.3638], ["N", 0.1667, 0.1667, 0.3638], ["N", 0.3333, 0.5, 0.3638], ["N", 0.5, 0.8333, 0.3638], ["N", 0.5, 0.3333, 0.3638], ["N", 0.6667, 0.6667, 0.3638], ["N", 0.8333, 1.0, 0.3638], ["N", 0.6667, 0.1667, 0.3638], ["N", 0.8333, 0.5, 0.3638], ["N", 0.0, 0.8333, 0.3638], ["N", 1.0, 0.3333, 0.3638], ["H", 0.3333, 1.0, 0.342], ["H", 0.1667, 0.1667, 0.342], ["H", 0.3333, 0.5, 0.342], ["H", 0.5, 0.8333, 0.342], ["H", 0.6667, 0.6667, 0.342], ["H", 0.6667, 0.1667, 0.342], ["H", 0.8333, 0.5, 0.342], ["H", 0.0, 0.8333, 0.342], ["H", 1.0, 0.3333, 0.342], ["Ga", 0.0007, 0.4995, 0.9986], ["Ga", 0.1754, 0.8357, 0.0003], ["Ga", 0.002, 0.9982, 0.0025], ["Ga", 0.163, 0.3261, 0.9987], ["Ga", 0.3306, 0.6608, 0.9984], ["Ga", 0.3373, 0.1668, 0.002], ["Ga", 0.5038, 0.4977, 0.0022], ["Ga", 0.6711, 0.8303, 0.0005], ["Ga", 0.5057, 0.9997, 0.0046], ["Ga", 0.6715, 0.3358, 0.0003], ["Ga", 0.8393, 0.6658, 0.0033], ["Ga", 0.8366, 0.1667, 0.9967], ["N", 0.1702, 0.6677, 0.0134], ["N", 0.3373, 0.9994, 0.0155], ["N", 0.1687, 0.1642, 0.0142], ["N", 0.332, 0.4938, 0.0123], ["N", 0.5021, 0.8271, 0.0128], ["N", 0.503, 0.3322, 0.0148], ["N", 0.668, 0.6664, 0.0153], ["N", 0.8338, 0.9985, 0.0138], ["N", 0.6741, 0.1698, 0.0134], ["N", 0.8374, 0.499, 0.0152], ["N", 0.0088, 0.8351, 0.014], ["N", 0.0006, 0.3319, 0.0128], ["Ga", 0.1668, 0.6665, 0.0551], ["Ga", 0.3329, 0.9995, 0.0565], ["Ga", 0.1672, 0.1672, 0.0558], ["Ga", 0.3324, 0.4988, 0.0549], ["Ga", 0.5, 0.831, 0.0555], ["Ga", 0.501, 0.3332, 0.0561], ["Ga", 0.6666, 0.667, 0.0564], ["Ga", 0.8329, 0.0005, 0.0555], ["Ga", 0.6695, 0.1686, 0.0554], ["Ga", 0.8343, 0.4994, 0.056], ["Ga", 0.0018, 0.8338, 0.056], ["Ga", 0.9998, 0.3331, 0.0545], ["N", 0.0, 0.5, 0.0691], ["N", 0.1667, 0.8333, 0.0691], ["N", 0.0, 0.0, 0.0691], ["N", 0.1667, 0.3333, 0.0691], ["N", 0.3333, 0.6667, 0.0691], ["N", 0.3333, 0.1667, 0.0691], ["N", 0.5, 0.5, 0.0691], ["N", 0.6667, 0.8333, 0.0691], ["N", 0.5, 0.0, 0.0691], ["N", 0.6667, 0.3333, 0.0691], ["N", 0.8333, 0.6667, 0.0691], ["N", 0.8333, 0.1667, 0.0691], ["Ga", 0.0, 0.5, 0.111], ["Ga", 0.1667, 0.8333, 0.111], ["Ga", 0.0, 0.0, 0.111], ["Ga", 0.1667, 0.3333, 0.111], ["Ga", 0.3333, 0.6667, 0.111], ["Ga", 0.3333, 0.1667, 0.111], ["Ga", 0.5, 0.5, 0.111], ["Ga", 0.6667, 0.8333, 0.111], ["Ga", 0.5, 0.0, 0.111], ["Ga", 0.6667, 0.3333, 0.111], ["Ga", 0.8333, 0.6667, 0.111], ["Ga", 0.8333, 0.1667, 0.111], ["N", 0.1667, 0.6667, 0.1246], ["N", 0.3333, 1.0, 0.1246], ["N", 0.1667, 0.1667, 0.1246], ["N", 0.3333, 0.5, 0.1246], ["N", 0.5, 0.8333, 0.1246], ["N", 0.5, 0.3333, 0.1246], ["N", 0.6667, 0.6667, 0.1246], ["N", 0.8333, 1.0, 0.1246], ["N", 0.6667, 0.1667, 0.1246], ["N", 0.8333, 0.5, 0.1246], ["N", 0.0, 0.8333, 0.1246], ["N", 1.0, 0.3333, 0.1246], ["Ga", 0.1667, 0.6667, 0.1664], ["Ga", 0.3333, 1.0, 0.1664], ["Ga", 0.1667, 0.1667, 0.1664], ["Ga", 0.3333, 0.5, 0.1664], ["Ga", 0.5, 0.8333, 0.1664], ["Ga", 0.5, 0.3333, 0.1664], ["Ga", 0.6667, 0.6667, 0.1664], ["Ga", 0.8333, 1.0, 0.1664], ["Ga", 0.6667, 0.1667, 0.1664], ["Ga", 0.8333, 0.5, 0.1664], ["Ga", 0.0, 0.8333, 0.1664], ["Ga", 1.0, 0.3333, 0.1664], ["N", 0.0, 0.5, 0.1801], ["N", 0.1667, 0.8333, 0.1801], ["N", 0.0, 0.0, 0.1801], ["N", 0.1667, 0.3333, 0.1801], ["N", 0.3333, 0.6667, 0.1801], ["N", 0.3333, 0.1667, 0.1801], ["N", 0.5, 0.5, 0.1801], ["N", 0.6667, 0.8333, 0.1801], ["N", 0.5, 0.0, 0.1801], ["N", 0.6667, 0.3333, 0.1801], ["N", 0.8333, 0.6667, 0.1801], ["N", 0.8333, 0.1667, 0.1801], ["Ga", 0.0, 0.5, 0.2219], ["Ga", 0.1667, 0.8333, 0.2219], ["Ga", 0.0, 0.0, 0.2219], ["Ga", 0.1667, 0.3333, 0.2219], ["Ga", 0.3333, 0.6667, 0.2219], ["Ga", 0.3333, 0.1667, 0.2219], ["Ga", 0.5, 0.5, 0.2219], ["Ga", 0.6667, 0.8333, 0.2219], ["Ga", 0.5, 0.0, 0.2219], ["Ga", 0.6667, 0.3333, 0.2219], ["Ga", 0.8333, 0.6667, 0.2219], ["Ga", 0.8333, 0.1667, 0.2219], ["N", 0.1667, 0.6667, 0.2356], ["N", 0.3333, 1.0, 0.2356], ["N", 0.1667, 0.1667, 0.2356], ["N", 0.3333, 0.5, 0.2356], ["N", 0.5, 0.8333, 0.2356], ["N", 0.5, 0.3333, 0.2356], ["N", 0.6667, 0.6667, 0.2356], ["N", 0.8333, 1.0, 0.2356], ["N", 0.6667, 0.1667, 0.2356], ["N", 0.8333, 0.5, 0.2356], ["N", 0.0, 0.8333, 0.2356], ["N", 1.0, 0.3333, 0.2356], ["H", 0.3333, 1.0, 0.2574], ["H", 0.1667, 0.1667, 0.2574], ["H", 0.3333, 0.5, 0.2574], ["H", 0.5, 0.8333, 0.2574], ["H", 0.6667, 0.6667, 0.2574], ["H", 0.6667, 0.1667, 0.2574], ["H", 0.8333, 0.5, 0.2574], ["H", 0.0, 0.8333, 0.2574], ["H", 1.0, 0.3333, 0.2574], ["N", 0.1185, 0.8111, 0.6367], ["O", 0.6556, 0.1531, 0.7435], ["N", 0.4254, 0.7018, 0.8578], ["O", 0.3389, 0.881, 0.8793], ["N", 0.176, 0.4133, 0.761], ["Y", 0.562, 0.7612, 0.817], ["Y", 0.1329, 0.3419, 0.8085], ["Si", 0.3002, 0.5483, 0.8735], ["O", 0.4555, 0.4985, 0.7312], ["O", 0.9438, 0.1031, 0.6835], ["O", 0.7933, 0.6726, 0.8693], ["N", 0.8238, 0.6751, 0.964], ["Si", 0.4578, 0.8299, 0.8811], ["Si", 0.4546, 0.0481, 0.8856], ["N", 0.535, 0.495, 0.7851], ["O", 0.6901, 0.5434, 0.9172], ["O", 0.0157, 0.0765, 0.7388], ["Si", 0.4799, 0.3595, 0.8066], ["O", 0.9827, 0.8516, 0.8329], ["O", 0.1354, 0.2946, 0.6423], ["O", 0.8442, 0.5475, 0.6826], ["O", 0.3237, 0.943, 0.7767], ["Si", 0.6651, 0.7065, 0.6494], ["O", 0.8064, 0.9586, 0.8734], ["O", 0.561, 0.4051, 0.8395], ["O", 0.2449, 0.118, 0.7605], ["O", 0.6914, 0.8271, 0.9564], ["O", 0.4276, 0.0537, 0.9197], ["O", 0.5227, 0.0852, 0.6926], ["O", 0.6846, 0.3781, 0.962], ["Si", 0.9454, 0.0424, 0.7736], ["Si", 0.8385, 0.6586, 0.9008], ["Si", 0.866, 0.7383, 0.7574], ["N", 0.9593, 0.4611, 0.7373], ["Si", 0.2834, 0.4246, 0.733], ["O", 0.8676, 0.1504, 0.6343], ["O", 0.433, 0.8926, 0.7316], ["Si", 0.9658, 0.6963, 0.6973], ["Y", 0.3254, 0.2834, 0.8639], ["O", 0.4815, 0.8403, 0.7833], ["Y", 0.6792, 0.0803, 0.6624], ["O", 0.4838, 0.7894, 0.9133], ["Si", 0.5694, 0.0318, 0.7206], ["O", 0.352, 0.148, 0.9635], ["Si", 0.6252, 0.3175, 0.8567], ["O", 0.6855, 0.4522, 0.7407], ["Si", 0.1821, 0.1183, 0.7294], ["O", 0.3731, 0.4732, 0.8921], ["O", 0.1943, 0.5667, 0.8959], ["Y", 0.444, 0.5927, 0.9327], ["Si", 0.5878, 0.5237, 0.752], ["O", 0.2203, 0.6833, 0.7563], ["Si", 0.9847, 0.8467, 0.6445], ["O", 0.7927, 0.3684, 0.7828], ["Si", 0.3149, 0.0793, 0.7874], ["Y", 0.1467, 0.6664, 0.9331], ["O", 0.7035, 0.6934, 0.7472], ["Si", 0.7407, 0.0564, 0.8605], ["O", 0.1955, 0.4291, 0.8519], ["O", 0.3201, 0.641, 0.9594], ["N", 0.5944, 0.0114, 0.8824], ["O", 0.5244, 0.5606, 0.6393], ["Si", 0.8379, 0.4209, 0.6636], ["O", 0.0117, 0.5236, 0.9608], ["O", 0.9038, 0.8789, 0.7743], ["O", 0.7139, 0.3392, 0.6402], ["Y", 0.2967, 0.4913, 0.6682], ["Si", 0.9909, 0.1447, 0.9471], ["O", 0.9699, 0.9801, 0.9606], ["Si", 0.8376, 0.7056, 0.8362], ["O", 0.9845, 0.5179, 0.6419], ["O", 0.2256, 0.8711, 0.959], ["O", 0.3415, 0.1746, 0.6399], ["N", 0.0997, 0.1078, 0.8605], ["O", 0.8558, 0.5697, 0.8272], ["Si", 0.8334, 0.4767, 0.755], ["N", 0.9473, 0.7643, 0.7267], ["O", 0.2187, 0.0353, 0.8158], ["Y", 0.6467, 0.9978, 0.9334], ["O", 0.4876, 0.002, 0.6385], ["Si", 0.137, 0.5269, 0.7412], ["O", 0.9618, 0.8242, 0.6781], ["O", 0.6652, 0.8427, 0.6359], ["N", 0.4712, 0.1857, 0.869], ["O", 0.2069, 0.0352, 0.7047], ["O", 0.985, 0.4305, 0.8236], ["Y", 0.6292, 0.1218, 0.7911], ["Si", 0.0737, 0.0213, 0.8284], ["Y", 0.9722, 0.438, 0.8729], ["O", 0.8364, 0.2979, 0.6823], ["O", 0.3241, 0.326, 0.8188], ["N", 0.0078, 0.0032, 0.6354], ["O", 0.7231, 0.7214, 0.8192], ["Si", 0.8393, 0.8215, 0.9491], ["O", 0.9691, 0.6313, 0.9028], ["Si", 0.9651, 0.1029, 0.8789], ["O", 0.2422, 0.2765, 0.7169], ["Y", 0.8321, 0.8842, 0.7083], ["O", 0.5005, 0.0054, 0.9649], ["N", 0.4769, 0.2093, 0.7948], ["Y", 0.3282, 0.0266, 0.6685], ["Si", 0.1326, 0.6723, 0.6523], ["O", 0.0083, 0.1289, 0.9131], ["O", 0.1339, 0.2681, 0.9606], ["O", 0.832, 0.0911, 0.7666], ["Si", 0.8429, 0.4273, 0.8154], ["O", 0.6928, 0.002, 0.707], ["N", 0.2229, 0.5102, 0.7103], ["Si", 0.3692, 0.0221, 0.9521], ["O", 0.8179, 0.7154, 0.6342], ["O", 0.7562, 0.3926, 0.8776], ["Si", 0.689, 0.5178, 0.9515], ["O", 0.8863, 0.6218, 0.7737], ["Y", 0.8885, 0.2245, 0.7258], ["Si", 0.3599, 0.8311, 0.7626], ["O", 0.1109, 0.699, 0.6862], ["N", 0.8931, 0.2076, 0.8691], ["O", 0.6757, 0.7214, 0.6827], ["N", 0.2657, 0.6465, 0.6428], ["N", 0.0253, 0.108, 0.8043], ["O", 0.5376, 0.5068, 0.9621], ["N", 0.8419, 0.1396, 0.9567], ["Si", 0.9954, 0.1381, 0.6508], ["O", 0.8695, 0.8096, 0.9158], ["O", 0.6733, 0.0022, 0.8285], ["O", 0.7085, 0.2838, 0.8299]]}, "structure_after_r2scan": {"lattice_angstrom": [[9.567, 5.524, 0.0], [-9.567, 5.524, 0.0], [0.0, 0.0, 46.814]], "sites_fractional": [["Ga", 0.9955, 0.5024, 0.599], ["Ga", 0.1627, 0.8357, 0.5971], ["Ga", 0.9995, 0.0052, 0.5957], ["Ga", 0.1627, 0.331, 0.6011], ["Ga", 0.3232, 0.6681, 0.604], ["Ga", 0.3322, 0.1701, 0.6018], ["Ga", 0.4996, 0.5054, 0.6001], ["Ga", 0.6622, 0.8395, 0.5966], ["Ga", 0.4931, 0.0004, 0.5999], ["Ga", 0.6668, 0.3357, 0.6014], ["Ga", 0.8268, 0.6704, 0.5947], ["Ga", 0.8348, 0.1671, 0.5966], ["N", 0.1615, 0.6665, 0.5854], ["N", 0.3295, 0.0032, 0.5853], ["N", 0.1688, 0.1732, 0.5849], ["N", 0.3286, 0.5013, 0.5886], ["N", 0.4897, 0.8308, 0.5862], ["N", 0.5025, 0.3391, 0.5873], ["N", 0.6601, 0.6695, 0.5839], ["N", 0.8305, 0.0007, 0.583], ["N", 0.6661, 0.169, 0.5864], ["N", 0.8307, 0.503, 0.5857], ["N", 0.996, 0.8355, 0.5834], ["N", 0.001, 0.339, 0.5862], ["Ga", 0.1669, 0.6665, 0.544], ["Ga", 0.3333, 0.0012, 0.544], ["Ga", 0.1686, 0.1686, 0.5438], ["Ga", 0.3324, 0.5006, 0.5454], ["Ga", 0.497, 0.8325, 0.5445], ["Ga", 0.5004, 0.3341, 0.545], ["Ga", 0.6648, 0.6666, 0.5429], ["Ga", 0.8328, 0.9996, 0.5424], ["Ga", 0.6659, 0.1668, 0.5443], ["Ga", 0.8328, 0.4993, 0.5437], ["Ga", 0.0003, 0.834, 0.5425], ["Ga", 0.0013, 0.3346, 0.5439], ["N", 0.0, 0.5, 0.5302], ["N", 0.1667, 0.8333, 0.5302], ["N", 0.0, 0.0, 0.5302], ["N", 0.1667, 0.3333, 0.5302], ["N", 0.3333, 0.6667, 0.5302], ["N", 0.3333, 0.1667, 0.5302], ["N", 0.5, 0.5, 0.5302], ["N", 0.6667, 0.8333, 0.5302], ["N", 0.5, 0.0, 0.5302], ["N", 0.6667, 0.3333, 0.5302], ["N", 0.8333, 0.6667, 0.5302], ["N", 0.8333, 0.1667, 0.5302], ["Ga", 0.0, 0.5, 0.4884], ["Ga", 0.1667, 0.8333, 0.4884], ["Ga", 0.0, 0.0, 0.4884], ["Ga", 0.1667, 0.3333, 0.4884], ["Ga", 0.3333, 0.6667, 0.4884], ["Ga", 0.3333, 0.1667, 0.4884], ["Ga", 0.5, 0.5, 0.4884], ["Ga", 0.6667, 0.8333, 0.4884], ["Ga", 0.5, 0.0, 0.4884], ["Ga", 0.6667, 0.3333, 0.4884], ["Ga", 0.8333, 0.6667, 0.4884], ["Ga", 0.8333, 0.1667, 0.4884], ["N", 0.1667, 0.6667, 0.4747], ["N", 0.3333, 1.0, 0.4747], ["N", 0.1667, 0.1667, 0.4747], ["N", 0.3333, 0.5, 0.4747], ["N", 0.5, 0.8333, 0.4747], ["N", 0.5, 0.3333, 0.4747], ["N", 0.6667, 0.6667, 0.4747], ["N", 0.8333, 1.0, 0.4747], ["N", 0.6667, 0.1667, 0.4747], ["N", 0.8333, 0.5, 0.4747], ["N", 0.0, 0.8333, 0.4747], ["N", 1.0, 0.3333, 0.4747], ["Ga", 0.1667, 0.6667, 0.4329], ["Ga", 0.3333, 1.0, 0.4329], ["Ga", 0.1667, 0.1667, 0.4329], ["Ga", 0.3333, 0.5, 0.4329], ["Ga", 0.5, 0.8333, 0.4329], ["Ga", 0.5, 0.3333, 0.4329], ["Ga", 0.6667, 0.6667, 0.4329], ["Ga", 0.8333, 1.0, 0.4329], ["Ga", 0.6667, 0.1667, 0.4329], ["Ga", 0.8333, 0.5, 0.4329], ["Ga", 0.0, 0.8333, 0.4329], ["Ga", 1.0, 0.3333, 0.4329], ["N", 0.0, 0.5, 0.4192], ["N", 0.1667, 0.8333, 0.4192], ["N", 0.0, 0.0, 0.4192], ["N", 0.1667, 0.3333, 0.4192], ["N", 0.3333, 0.6667, 0.4192], ["N", 0.3333, 0.1667, 0.4192], ["N", 0.5, 0.5, 0.4192], ["N", 0.6667, 0.8333, 0.4192], ["N", 0.5, 0.0, 0.4192], ["N", 0.6667, 0.3333, 0.4192], ["N", 0.8333, 0.6667, 0.4192], ["N", 0.8333, 0.1667, 0.4192], ["Ga", 0.0, 0.5, 0.3774], ["Ga", 0.1667, 0.8333, 0.3774], ["Ga", 0.0, 0.0, 0.3774], ["Ga", 0.1667, 0.3333, 0.3774], ["Ga", 0.3333, 0.6667, 0.3774], ["Ga", 0.3333, 0.1667, 0.3774], ["Ga", 0.5, 0.5, 0.3774], ["Ga", 0.6667, 0.8333, 0.3774], ["Ga", 0.5, 0.0, 0.3774], ["Ga", 0.6667, 0.3333, 0.3774], ["Ga", 0.8333, 0.6667, 0.3774], ["Ga", 0.8333, 0.1667, 0.3774], ["N", 0.1667, 0.6667, 0.3638], ["N", 0.3333, 1.0, 0.3638], ["N", 0.1667, 0.1667, 0.3638], ["N", 0.3333, 0.5, 0.3638], ["N", 0.5, 0.8333, 0.3638], ["N", 0.5, 0.3333, 0.3638], ["N", 0.6667, 0.6667, 0.3638], ["N", 0.8333, 1.0, 0.3638], ["N", 0.6667, 0.1667, 0.3638], ["N", 0.8333, 0.5, 0.3638], ["N", 0.0, 0.8333, 0.3638], ["N", 1.0, 0.3333, 0.3638], ["H", 0.3333, 1.0, 0.342], ["H", 0.1667, 0.1667, 0.342], ["H", 0.3333, 0.5, 0.342], ["H", 0.5, 0.8333, 0.342], ["H", 0.6667, 0.6667, 0.342], ["H", 0.6667, 0.1667, 0.342], ["H", 0.8333, 0.5, 0.342], ["H", 0.0, 0.8333, 0.342], ["H", 1.0, 0.3333, 0.342], ["Ga", 0.0009, 0.4987, 0.9986], ["Ga", 0.176, 0.8346, 0.9999], ["Ga", 0.0013, 0.9973, 0.002], ["Ga", 0.161, 0.3238, 0.9982], ["Ga", 0.3303, 0.6591, 0.9975], ["Ga", 0.3375, 0.1652, 0.0011], ["Ga", 0.5024, 0.497, 0.0025], ["Ga", 0.67, 0.8296, 0.9997], ["Ga", 0.5059, 0.9988, 0.004], ["Ga", 0.6712, 0.3357, 0.0002], ["Ga", 0.8386, 0.6652, 0.0031], ["Ga", 0.8347, 0.1649, 0.9961], ["N", 0.1711, 0.6672, 0.0133], ["N", 0.3376, 0.9984, 0.0153], ["N", 0.1689, 0.1626, 0.0138], ["N", 0.3302, 0.4919, 0.0123], ["N", 0.5017, 0.8264, 0.0127], ["N", 0.5022, 0.3307, 0.0147], ["N", 0.6677, 0.6662, 0.0153], ["N", 0.8335, 0.9971, 0.0137], ["N", 0.6733, 0.1693, 0.0133], ["N", 0.8373, 0.4988, 0.0151], ["N", 0.009, 0.8346, 0.0137], ["N", 0.9995, 0.3302, 0.0127], ["Ga", 0.1671, 0.6665, 0.0548], ["Ga", 0.333, 0.9996, 0.0562], ["Ga", 0.1673, 0.167, 0.0554], ["Ga", 0.3319, 0.4986, 0.0546], ["Ga", 0.4999, 0.8308, 0.0551], ["Ga", 0.5007, 0.3328, 0.0559], ["Ga", 0.6667, 0.6673, 0.0562], ["Ga", 0.8327, 0.0002, 0.0552], ["Ga", 0.6694, 0.1686, 0.0551], ["Ga", 0.8343, 0.4994, 0.0558], ["Ga", 0.0019, 0.8339, 0.0557], ["Ga", 0.9995, 0.3328, 0.0543], ["N", 0.0, 0.5, 0.0691], ["N", 0.1667, 0.8333, 0.0691], ["N", 0.0, 0.0, 0.0691], ["N", 0.1667, 0.3333, 0.0691], ["N", 0.3333, 0.6667, 0.0691], ["N", 0.3333, 0.1667, 0.0691], ["N", 0.5, 0.5, 0.0691], ["N", 0.6667, 0.8333, 0.0691], ["N", 0.5, 0.0, 0.0691], ["N", 0.6667, 0.3333, 0.0691], ["N", 0.8333, 0.6667, 0.0691], ["N", 0.8333, 0.1667, 0.0691], ["Ga", 0.0, 0.5, 0.111], ["Ga", 0.1667, 0.8333, 0.111], ["Ga", 0.0, 0.0, 0.111], ["Ga", 0.1667, 0.3333, 0.111], ["Ga", 0.3333, 0.6667, 0.111], ["Ga", 0.3333, 0.1667, 0.111], ["Ga", 0.5, 0.5, 0.111], ["Ga", 0.6667, 0.8333, 0.111], ["Ga", 0.5, 0.0, 0.111], ["Ga", 0.6667, 0.3333, 0.111], ["Ga", 0.8333, 0.6667, 0.111], ["Ga", 0.8333, 0.1667, 0.111], ["N", 0.1667, 0.6667, 0.1246], ["N", 0.3333, 1.0, 0.1246], ["N", 0.1667, 0.1667, 0.1246], ["N", 0.3333, 0.5, 0.1246], ["N", 0.5, 0.8333, 0.1246], ["N", 0.5, 0.3333, 0.1246], ["N", 0.6667, 0.6667, 0.1246], ["N", 0.8333, 1.0, 0.1246], ["N", 0.6667, 0.1667, 0.1246], ["N", 0.8333, 0.5, 0.1246], ["N", 0.0, 0.8333, 0.1246], ["N", 1.0, 0.3333, 0.1246], ["Ga", 0.1667, 0.6667, 0.1664], ["Ga", 0.3333, 1.0, 0.1664], ["Ga", 0.1667, 0.1667, 0.1664], ["Ga", 0.3333, 0.5, 0.1664], ["Ga", 0.5, 0.8333, 0.1664], ["Ga", 0.5, 0.3333, 0.1664], ["Ga", 0.6667, 0.6667, 0.1664], ["Ga", 0.8333, 1.0, 0.1664], ["Ga", 0.6667, 0.1667, 0.1664], ["Ga", 0.8333, 0.5, 0.1664], ["Ga", 0.0, 0.8333, 0.1664], ["Ga", 1.0, 0.3333, 0.1664], ["N", 0.0, 0.5, 0.1801], ["N", 0.1667, 0.8333, 0.1801], ["N", 0.0, 0.0, 0.1801], ["N", 0.1667, 0.3333, 0.1801], ["N", 0.3333, 0.6667, 0.1801], ["N", 0.3333, 0.1667, 0.1801], ["N", 0.5, 0.5, 0.1801], ["N", 0.6667, 0.8333, 0.1801], ["N", 0.5, 0.0, 0.1801], ["N", 0.6667, 0.3333, 0.1801], ["N", 0.8333, 0.6667, 0.1801], ["N", 0.8333, 0.1667, 0.1801], ["Ga", 0.0, 0.5, 0.2219], ["Ga", 0.1667, 0.8333, 0.2219], ["Ga", 0.0, 0.0, 0.2219], ["Ga", 0.1667, 0.3333, 0.2219], ["Ga", 0.3333, 0.6667, 0.2219], ["Ga", 0.3333, 0.1667, 0.2219], ["Ga", 0.5, 0.5, 0.2219], ["Ga", 0.6667, 0.8333, 0.2219], ["Ga", 0.5, 0.0, 0.2219], ["Ga", 0.6667, 0.3333, 0.2219], ["Ga", 0.8333, 0.6667, 0.2219], ["Ga", 0.8333, 0.1667, 0.2219], ["N", 0.1667, 0.6667, 0.2356], ["N", 0.3333, 1.0, 0.2356], ["N", 0.1667, 0.1667, 0.2356], ["N", 0.3333, 0.5, 0.2356], ["N", 0.5, 0.8333, 0.2356], ["N", 0.5, 0.3333, 0.2356], ["N", 0.6667, 0.6667, 0.2356], ["N", 0.8333, 1.0, 0.2356], ["N", 0.6667, 0.1667, 0.2356], ["N", 0.8333, 0.5, 0.2356], ["N", 0.0, 0.8333, 0.2356], ["N", 1.0, 0.3333, 0.2356], ["H", 0.3333, 1.0, 0.2574], ["H", 0.1667, 0.1667, 0.2574], ["H", 0.3333, 0.5, 0.2574], ["H", 0.5, 0.8333, 0.2574], ["H", 0.6667, 0.6667, 0.2574], ["H", 0.6667, 0.1667, 0.2574], ["H", 0.8333, 0.5, 0.2574], ["H", 0.0, 0.8333, 0.2574], ["H", 1.0, 0.3333, 0.2574], ["N", 0.1171, 0.8092, 0.6369], ["O", 0.66, 0.1547, 0.7428], ["N", 0.4071, 0.6822, 0.8577], ["O", 0.3279, 0.8691, 0.8787], ["N", 0.1839, 0.4279, 0.7651], ["Y", 0.4906, 0.638, 0.8129], ["Y", 0.1032, 0.3262, 0.8102], ["Si", 0.281, 0.5363, 0.8744], ["O", 0.454, 0.507, 0.7303], ["O", 0.946, 0.106, 0.684], ["O", 0.7758, 0.6676, 0.8694], ["N", 0.8215, 0.6738, 0.9638], ["Si", 0.4499, 0.8199, 0.8787], ["Si", 0.4435, 0.0373, 0.8836], ["N", 0.5278, 0.4829, 0.7837], ["O", 0.6771, 0.5454, 0.9178], ["O", 0.0185, 0.0647, 0.739], ["Si", 0.4607, 0.3445, 0.805], ["O", 0.9646, 0.8433, 0.8328], ["O", 0.1365, 0.2954, 0.6426], ["O", 0.844, 0.5461, 0.6831], ["O", 0.359, 0.931, 0.7844], ["Si", 0.6659, 0.7067, 0.6498], ["O", 0.7971, 0.9555, 0.8716], ["O", 0.5375, 0.3956, 0.8389], ["O", 0.2199, 0.0363, 0.7605], ["O", 0.6863, 0.8233, 0.9565], ["O", 0.429, 0.0433, 0.9188], ["O", 0.5148, 0.064, 0.6936], ["O", 0.6835, 0.379, 0.962], ["Si", 0.9426, 0.0342, 0.7731], ["Si", 0.8257, 0.6564, 0.9005], ["Si", 0.8645, 0.7318, 0.7573], ["N", 0.9522, 0.451, 0.7378], ["Si", 0.2822, 0.4172, 0.7375], ["O", 0.867, 0.1488, 0.6347], ["O", 0.4486, 0.8866, 0.7365], ["Si", 0.9664, 0.6942, 0.6978], ["Y", 0.3097, 0.28, 0.8636], ["O", 0.4398, 0.7486, 0.7831], ["Y", 0.6771, 0.0672, 0.6634], ["O", 0.4821, 0.788, 0.9116], ["Si", 0.5719, 0.0243, 0.722], ["O", 0.3538, 0.1438, 0.9628], ["Si", 0.6054, 0.3111, 0.8566], ["O", 0.6786, 0.4435, 0.74], ["Si", 0.1824, 0.0967, 0.7326], ["O", 0.3535, 0.4633, 0.8943], ["O", 0.1703, 0.5547, 0.895], ["Y", 0.4537, 0.5972, 0.9314], ["Si", 0.5835, 0.5182, 0.7504], ["O", 0.2068, 0.685, 0.7523], ["Si", 0.985, 0.8467, 0.6451], ["O", 0.7833, 0.363, 0.7832], ["Si", 0.3071, 0.0484, 0.7895], ["Y", 0.1394, 0.6624, 0.9319], ["O", 0.7028, 0.6856, 0.7462], ["Si", 0.7349, 0.0563, 0.8581], ["O", 0.1861, 0.4131, 0.8525], ["O", 0.3229, 0.6381, 0.9587], ["N", 0.5832, 0.0028, 0.879], ["O", 0.5263, 0.5613, 0.6393], ["Si", 0.8329, 0.4198, 0.6634], ["O", 0.0125, 0.5222, 0.961], ["O", 0.893, 0.8687, 0.7743], ["O", 0.7093, 0.3513, 0.6398], ["Y", 0.296, 0.4908, 0.6701], ["Si", 0.9826, 0.1394, 0.9465], ["O", 0.9647, 0.9763, 0.9606], ["Si", 0.8159, 0.7029, 0.8362], ["O", 0.9828, 0.5157, 0.6419], ["O", 0.2264, 0.8672, 0.9588], ["O", 0.3427, 0.1767, 0.6397], ["N", 0.0896, 0.1009, 0.86], ["O", 0.8316, 0.5665, 0.8266], ["Si", 0.8254, 0.4667, 0.7548], ["N", 0.9518, 0.7636, 0.7272], ["O", 0.2096, 0.0141, 0.8176], ["Y", 0.6419, 0.9996, 0.9302], ["O", 0.4909, 0.0042, 0.6384], ["Si", 0.1294, 0.5191, 0.7424], ["O", 0.9618, 0.8219, 0.6785], ["O", 0.6645, 0.8428, 0.6363], ["N", 0.4529, 0.1759, 0.8685], ["O", 0.2091, 0.0435, 0.7029], ["O", 0.9691, 0.4316, 0.8252], ["Y", 0.6228, 0.1242, 0.7915], ["Si", 0.0653, 0.0109, 0.8284], ["Y", 0.9477, 0.429, 0.8739], ["O", 0.8271, 0.2918, 0.6809], ["O", 0.3137, 0.3347, 0.8171], ["N", 0.0077, 0.0031, 0.636], ["O", 0.6992, 0.7196, 0.8203], ["Si", 0.8342, 0.8194, 0.9488], ["O", 0.9537, 0.6261, 0.9037], ["Si", 0.9543, 0.097, 0.8782], ["O", 0.2659, 0.265, 0.7317], ["Y", 0.8334, 0.882, 0.7097], ["O", 0.5018, 0.0028, 0.9644], ["N", 0.4576, 0.1974, 0.7942], ["Y", 0.331, 0.0294, 0.6687], ["Si", 0.1309, 0.6704, 0.6526], ["O", 0.9961, 0.1185, 0.9128], ["O", 0.1252, 0.2599, 0.9607], ["O", 0.8402, 0.094, 0.7649], ["Si", 0.8276, 0.4278, 0.8157], ["O", 0.6946, 0.996, 0.7077], ["N", 0.202, 0.4741, 0.7118], ["Si", 0.3701, 0.0173, 0.9511], ["O", 0.818, 0.7169, 0.6344], ["O", 0.7321, 0.3868, 0.8787], ["Si", 0.684, 0.517, 0.9517], ["O", 0.8802, 0.6125, 0.7734], ["Y", 0.8893, 0.2229, 0.7247], ["Si", 0.3574, 0.8044, 0.7648], ["O", 0.1102, 0.6948, 0.6864], ["N", 0.8855, 0.2047, 0.8697], ["O", 0.6767, 0.7222, 0.683], ["N", 0.2649, 0.645, 0.6435], ["N", 0.0265, 0.0997, 0.8034], ["O", 0.5335, 0.5045, 0.963], ["N", 0.8338, 0.1343, 0.9564], ["Si", 0.9959, 0.1387, 0.6513], ["O", 0.8612, 0.8087, 0.9155], ["O", 0.6859, 0.0347, 0.8254], ["O", 0.6923, 0.2861, 0.8299]]}, "definitions": "The barrier for holes is the channel's valence edge less the insulator's, and that for electrons is the insulator's conduction edge less the channel's. By our own rule, the glass's valence edge passes over one filled level for every 20 anions, which in oxides usually puts it 0.2 to 0.7 eV under the highest, and with nitrogen can put it further. Its conduction edge passes over up to as many empty levels that are spread over fewer than ten atoms.", "run_times": ["r²SCAN and HSE06 on the channel's crystal (4 atoms): 11 s on 16 vCPUs (Intel Xeon).", "melt, quench and vibrations of the glass with PET-MAD, 6 runs (115 atoms): 2,150 to 2,981 s each on 4 vCPUs (AMD EPYC).", "r²SCAN relaxation of the glass in the DFT code, 6 runs (115 atoms): 141 to 360 s each on 16 vCPUs (AMD EPYC, Intel Xeon).", "levels of the glass in the DFT code, once with HSE06 and twice with dielectric-dependent PBE0, 6 runs (115 atoms): 164 to 288 s each on 16 vCPUs (AMD EPYC, Intel Xeon).", "melt and quench of the insulator on the channel with PET-MAD, 10 runs (294 atoms): 1,174 to 3,947 s each on 16 vCPUs (AMD EPYC, Intel Xeon).", "r²SCAN relaxation of the stack in the DFT code, 10 runs (384 atoms): 326 to 745 s each on 16 vCPUs (AMD EPYC, Intel Xeon)."]}